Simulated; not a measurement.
{"formula": "CuZnPdF6", "space_group": "C2/c", "property": "Bader charges", "method": {"name": "r²SCAN+U (U = 3 eV on Cu), with Bader's analysis of the density", "program": "our DFT code", "known_error": "In our tests on over 100 crystals, our DFT code's and VASP's mean charges of an element differed by 0.01 e in the median, and by about 0.3 e at most, in perchlorates, where our DFT code's match a calculation with all the electrons."}, "notes": ["A Bader charge is not an oxidation state: in a salt it's usually smaller, and in an alloy it also counts how the atoms share the space.", "Our own script averages the atoms' charges, and gives any maximum of the density on a bond between two like atoms of a non-metal or metalloid to those atoms.", "The remaining notes are on the crystal's structure and ground state.", "r²SCAN+U can choose the wrong magnetic order, or give one to a crystal that really has none.", "Where Cu is beyond divalent, the gap and the moments can be false: r²SCAN with a U gave both to LaCuO₃, whose films are paramagnetic metals (Wang et al., arXiv:2504.07369, 2025).", "With a U, an order of the d orbitals can distort a crystal far more than it really does."], "caution": "The crystal's structure or ground state is in some doubt; see the notes after the results.", "structure": {"cell": {"a": 5.38, "b": 8.85, "c": 9.219, "beta": 92.05}, "sites": [["Cu", "4e", 0, 0.3285, 0.25], ["Zn", "4e", 0, 0.6675, 0.25], ["Pd", "4a", 0, 0, 0], ["F", "8f", 0.1513, 0.4906, 0.3646], ["F", "8f", 0.1602, 0.1767, 0.8741], ["F", "8f", 0.1717, 0.1721, 0.3613]], "relaxed_in": "r²SCAN+U (U = 3 eV on Cu)", "starting_structure": "a calculated one from the Alexandria database"}, "values": {"mean_charges_e": {"Cu": 1.44, "Zn": 1.52, "Pd": 1.37, "F": -0.72}, "mean_basin_volumes_Å3": {"Cu": 8.8, "Zn": 8.5, "Pd": 15.0, "F": 12.9}}, "ground_state": {"method": "r²SCAN+U", "program": "our DFT code", "energy_above_hull_meV_per_atom": 30, "magnetic_order": "ferrimagnetic"}, "notes_on_the_results": {"notes": ["The remaining notes are on the crystal's structure and ground state.", "The crystal's relaxation began in space group P-31c with 18 atoms in the primitive cell, and didn't keep that symmetry.", "The crystal has moments on Pd, which has no U, and in our tests on such compounds the gap in r²SCAN+U was typically a third of HSE06's."]}, "run_times": {"this_property": ["Our DFT code, r²SCAN+U single point with Bader charges (18 atoms, 192 k-points, spin-polarised): 55 s on 16 vCPUs (AMD EPYC)."]}}